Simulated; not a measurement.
{"formula": "TaVO5", "space_group": "P2_1/c", "property": "point defect", "of": {"defect": "interstitial Ta"}, "method": {"name": "HSE06 supercell at one k-point, with the atoms held where r²SCAN left them after a search in PBEsol, and corrected for its size", "program": "VASP 6.6.1, with our DFT code for the band gap and the permittivities, and pydefect 0.10.1 for the correction", "known_error": "This sort of defect wasn't checked systematically, but donors' levels deeper than 0.1 eV were 0.3 eV from measured ones on average, and anion vacancies' 0.5 eV."}, "notes": ["Charges from +5 to +1 were calculated, in a supercell of 112 atoms whose images lie 11.1 Å apart. There, at one mean-value k-point, away from Γ, VASP relaxed 14 defect structures with PBEsol, and then, with r²SCAN, the best at each charge that the defect held. A relaxation stops, often at its first step in the second functional, once it is predicted to gain under 4 meV more in the first or 8 meV in the second, and that gain is counted. One that runs out of steps may have up to 50 meV left. The size correction (after Kumagai and Oba) uses a static permittivity of 25 to 44 by axis.", "Each charge's spin was chosen at a k-point that splits degenerate levels, and in PBEsol unless another came close there, so a higher one may be the true one. Only its likeliest places were calculated, so a lower one may have been missed. Only the nearest neighbours are listed, so longer bonds may be left out.", "In such a compound of Ta and V, HSE06's gap may be too wide as well as too narrow, and the levels' depths err with it.", "The remaining notes are on the crystal's structure and ground state.", "In our tests on thirteen oxides of pentavalent V, the gap in r²SCAN was from 13% narrower than the measured one to 30% wider, and more often wider."], "caution": "Some of these results are doubtful; see the notes after them.", "structure": {"cell": {"a": 13.778, "b": 5.53, "c": 13.901, "beta": 120.34}, "sites": [["Ta", "4e", 0.0587, 0.2472, 0.3578], ["Ta", "4e", 0.4413, 0.7486, 0.7991], ["V", "4e", 0.1544, 0.7406, 0.562], ["V", "4e", 0.3457, 0.2424, 0.9076], ["O", "4e", 0.0054, 0.5197, 0.2604], ["O", "4e", 0.0768, 0.7452, 0.1268], ["O", "4e", 0.1194, 0.5251, 0.9724], ["O", "4e", 0.128, 0.0237, 0.9925], ["O", "4e", 0.2045, 0.248, 0.3654], ["O", "4e", 0.2953, 0.7425, 0.1611], ["O", "4e", 0.3749, 0.522, 0.3669], ["O", "4e", 0.378, 0.0234, 0.3509], ["O", "4e", 0.423, 0.2371, 0.5499], ["O", "4e", 0.4971, 0.0192, 0.757]], "relaxed_in": "r²SCAN", "starting_structure": "a calculated one from the Materials Project"}, "values": {"host_band_gap_eV": 3.6, "stable_charges": null, "transition_levels": [{"charges": "+5/+4", "above_valence_band_eV": 2.64, "below_conduction_band_eV": 0.97}, {"charges": "+4/+3", "above_valence_band_eV": null, "below_conduction_band_eV": null}, {"charges": "+3/+2", "above_valence_band_eV": null, "below_conduction_band_eV": null}, {"charges": "+2/+1", "above_valence_band_eV": null, "below_conduction_band_eV": null}, {"charges": "+1/0", "above_valence_band_eV": null, "below_conduction_band_eV": null}]}, "ground_state": {"method": "r²SCAN", "program": "our DFT code", "energy_above_hull_meV_per_atom": 0, "magnetic_order": "none"}, "notes_on_the_results": {"notes": ["VASP then ran HSE06 on two of the defect's structures and on the perfect cell, with the atoms held. Those are the states that were stable in r²SCAN or might become so, with any other spin that lay lowest in PBEsol but that neither of the two could hold, and the hybrid hasn't tested any other charge. The valence-band top is the perfect cell's highest level, moved by r²SCAN's step from its k-point to the true top, and the gap of 3.6 eV is HSE06's by our DFT code. These values leave out spin–orbit coupling, which hardly changes the ground state's gap.", "As the Fermi level rises through the gap, the defect's charge seems to go from +5 to +4, then +3, then +2, then +1, then 0. (+5/+4) lies 2.64 eV above the valence-band top and 0.97 eV below the conduction-band bottom. (+4/+3) isn't settled: at a charge of +3, a further electron may well be held like the one before it, but this method can't show by how much. (+3/+2) isn't settled: at a charge of +3, a further electron may well be held like the one before it, but this method can't show by how much. (+2/+1) isn't settled: at a charge of +2, a further electron may well be held like the one before it, but this method can't show by how much. (+1/0) isn't settled: at a charge of +1, a further electron may well be held like the one before it, but this method can't show by how much. It isn't known whether the defect can turn negative.", "Counting from the valence-band top, the study from r²SCAN's energies, in the same gap, has (+5/+4) at 2.67 eV; (+4/+3) not settled; (+3/+2) not settled; (+2/+1) not settled; (+1/0) not settled. That study's energy at a charge of +4 isn't plain r²SCAN's, whose self-interaction tends to spread a carrier. The trapped electron's energy is taken from its orbital, as calculated in the same structure without that carrier. Not all of that study's levels are settled.", "At a charge of +4, with one unpaired electron and 87% of the atoms' spin on one V, it has 6 O at 1.89 to 2.23 Å, and one O atom has moved 1.2 Å towards it. At a charge of +5, it has 6 O at 1.89 to 2.21 Å, and one O atom has moved 1.2 Å towards it.", "At a charge of +4, HSE06 leaves a force of 1.2 eV/Å, net of any in the perfect cell, on an atom, so that state might gain up to some tenths of an eV by relaxing. With self-interaction taken out, the study in r²SCAN traps an electron 0.94 eV from the conduction-band bottom, at a charge of +4. Methods can differ by half an eV or more on such a carrier, even on one structure.", "Where Ta has a partly filled d or f shell, its levels are less sure, since its structures and spins come from semilocal functionals, and a hybrid too can misplace such a shell. At a charge of +5 the correction for the cell's size is 1.3 eV. It takes the charge as a point, and hasn't been tested here at so high a charge, so what rests on that state is less sure than usual."]}, "run_times": {"this_property": ["Our DFT code, HSE06 single point (56 atoms, 8 k-points): 3.6 min on 32 vCPUs (AMD EPYC).", "Our DFT code, r²SCAN single point with band energies (56 atoms, 30 k-points, bands at 4 k-points): 22 s on 16 vCPUs (AMD EPYC).", "Our DFT code, r²SCAN DFPT Γ-point phonons, permittivity and Born charges with their ground state (56 atoms, 16 k-points, further k-points of its own for the field's response): 8.1 min on 16 vCPUs (AMD EPYC).", "pydefect, finite-size charge corrections, 27 runs: 2 to 5 s each on 4 vCPUs, summing to 72 s.", "Its runs, timed or not, include those on the perfect crystal, and the semilocal search for the defect's structures."]}}